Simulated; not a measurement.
{"series": "on bare Ta(110): MMe₃ dissociates at its bond to Me", "what_changes": "the central atom M", "about": "These values are gathered from the members' own records, and the series may have further members that aren't given here. A pair of members is compared in the methods that have both. The methods disagree on it if two put it in opposite orders, each by more than any stated margin, and it's otherwise too close to tell if one is within that margin. Signs are counted likewise. A percentage is null where the mean size is within the margin. Agreement between methods doesn't show that they're right.", "quantities": [{"quantity": "the barrier from the lowest earlier minimum on the surface to the saddle, in eV", "methods_and_checks": ["Plane-wave PAW DFT on slabs in the DFT code, with no zero-point terms. A learned potential proposed the structures, r²SCAN+rVV10 converged them, and any other method is a single point on those. This sort of step missed our check against measurements. Against 10 barriers from the gas to the dissociation of H₂, CH₄ and NH₃ on elemental metals, derived from experiments, r²SCAN+rVV10 was off by 0.34 eV on average (55% of their mean size), and too low in 9. Of 24 differences over 0.3 eV between those cases, r²SCAN+rVV10 had the right sign in 24, and was off by 0.26 eV (35%) on average. Most of the references are for a rigid face, where ours relaxes. That of H₂ on Ru is on the way in from the gas, where ours is a later saddle. No precursor was checked. RPBE has no dispersion term, so can put a state that dispersion binds, as it does a large adsorbed molecule, far too high. The methods' agreement is therefore also counted without it."], "members": [{"member": "Al (monomer)", "note": "Its own record lists a doubt. Its saddle is very loose, or another motion's.", "r²SCAN+rVV10": 0.08, "rev-vdW-DF2": 0.1, "RPBE": 0.16}, {"member": "Ga", "r²SCAN+rVV10": 0.08, "rev-vdW-DF2": 0.09, "RPBE": 0.12}, {"member": "In", "r²SCAN+rVV10": 0.01, "rev-vdW-DF2": 0.01, "RPBE": 0.01}], "agreement": {"margin": 0.03, "all methods but RPBE": {"on_each_member's_sign": {"agree": 2, "disagree": 0, "too_close_to_tell": 1}, "on_each_pair's_order": {"agree": 2, "disagree": 0, "too_close_to_tell": 1}}, "all methods": {"on_each_member's_sign": {"agree": 2, "disagree": 0, "too_close_to_tell": 1}, "on_each_pair's_order": {"agree": 2, "disagree": 0, "too_close_to_tell": 1}}, "rev-vdW-DF2 against r²SCAN+rVV10": {"on_each_member's_sign": {"agree": 2, "disagree": 0, "too_close_to_tell": 1}, "on_each_pair's_order": {"agree": 2, "disagree": 0, "too_close_to_tell": 1}, "mean_difference": 0.01, "mean_absolute_difference_as_percent_of_the_mean_size": 17.6, "mean_absolute_difference_in_changes_between_members_as_percent_of_their_mean_size": 28.6}, "RPBE against r²SCAN+rVV10": {"on_each_member's_sign": {"agree": 2, "disagree": 0, "too_close_to_tell": 1}, "on_each_pair's_order": {"agree": 2, "disagree": 0, "too_close_to_tell": 1}, "mean_difference": 0.04, "mean_absolute_difference_as_percent_of_the_mean_size": 70.6, "mean_absolute_difference_in_changes_between_members_as_percent_of_their_mean_size": 114.3}}}, {"quantity": "the largest rise on the whole way from the reactants to the products, any desorption included, in eV", "methods_and_checks": ["Plane-wave PAW DFT on slabs in the DFT code, with no zero-point terms. A learned potential proposed the structures, r²SCAN+rVV10 converged them, and any other method is a single point on those. This sort of step missed our check against measurements. Against 10 barriers from the gas to the dissociation of H₂, CH₄ and NH₃ on elemental metals, derived from experiments, r²SCAN+rVV10 was off by 0.34 eV on average (55% of their mean size), and too low in 9. Of 24 differences over 0.3 eV between those cases, r²SCAN+rVV10 had the right sign in 24, and was off by 0.26 eV (35%) on average. Most of the references are for a rigid face, where ours relaxes. That of H₂ on Ru is on the way in from the gas, where ours is a later saddle. No precursor was checked. RPBE has no dispersion term, so can put a state that dispersion binds, as it does a large adsorbed molecule, far too high. The methods' agreement is therefore also counted without it."], "members": [{"member": "Al (monomer)", "note": "Its own record lists a doubt. Its saddle is very loose, or another motion's.", "r²SCAN+rVV10": 0.08, "rev-vdW-DF2": 0.1, "RPBE": 0.16}, {"member": "Ga", "r²SCAN+rVV10": 0.08, "rev-vdW-DF2": 0.09, "RPBE": 0.12}, {"member": "In", "r²SCAN+rVV10": 0.01, "rev-vdW-DF2": 0.01, "RPBE": 0.01}], "agreement": {"margin": 0.03, "all methods but RPBE": {"on_each_member's_sign": {"agree": 2, "disagree": 0, "too_close_to_tell": 1}, "on_each_pair's_order": {"agree": 2, "disagree": 0, "too_close_to_tell": 1}}, "all methods": {"on_each_member's_sign": {"agree": 2, "disagree": 0, "too_close_to_tell": 1}, "on_each_pair's_order": {"agree": 2, "disagree": 0, "too_close_to_tell": 1}}, "rev-vdW-DF2 against r²SCAN+rVV10": {"on_each_member's_sign": {"agree": 2, "disagree": 0, "too_close_to_tell": 1}, "on_each_pair's_order": {"agree": 2, "disagree": 0, "too_close_to_tell": 1}, "mean_difference": 0.01, "mean_absolute_difference_as_percent_of_the_mean_size": 17.6, "mean_absolute_difference_in_changes_between_members_as_percent_of_their_mean_size": 28.6}, "RPBE against r²SCAN+rVV10": {"on_each_member's_sign": {"agree": 2, "disagree": 0, "too_close_to_tell": 1}, "on_each_pair's_order": {"agree": 2, "disagree": 0, "too_close_to_tell": 1}, "mean_difference": 0.04, "mean_absolute_difference_as_percent_of_the_mean_size": 70.6, "mean_absolute_difference_in_changes_between_members_as_percent_of_their_mean_size": 114.3}}}, {"quantity": "the saddle's energy from the gas, in eV", "methods_and_checks": ["Plane-wave PAW DFT on slabs in the DFT code, with no zero-point terms. A learned potential proposed the structures, r²SCAN+rVV10 converged them, and any other method is a single point on those. This sort of step missed our check against measurements. Against 10 barriers from the gas to the dissociation of H₂, CH₄ and NH₃ on elemental metals, derived from experiments, r²SCAN+rVV10 was off by 0.34 eV on average (55% of their mean size), and too low in 9. Of 24 differences over 0.3 eV between those cases, r²SCAN+rVV10 had the right sign in 24, and was off by 0.26 eV (35%) on average. Most of the references are for a rigid face, where ours relaxes. That of H₂ on Ru is on the way in from the gas, where ours is a later saddle. No precursor was checked. RPBE has no dispersion term, so can put a state that dispersion binds, as it does a large adsorbed molecule, far too high. The methods' agreement is therefore also counted without it."], "members": [{"member": "Al (monomer)", "note": "Its own record lists a doubt. Its saddle is very loose, or another motion's.", "r²SCAN+rVV10": -2.06, "rev-vdW-DF2": -1.63, "RPBE": -0.62}, {"member": "Ga", "r²SCAN+rVV10": -2.07, "rev-vdW-DF2": -1.62, "RPBE": -0.51}, {"member": "In", "r²SCAN+rVV10": -2.55, "rev-vdW-DF2": -2.03, "RPBE": -0.91}], "agreement": {"margin": 0.03, "all methods but RPBE": {"on_each_member's_sign": {"agree": 3, "disagree": 0}, "on_each_pair's_order": {"agree": 2, "disagree": 0, "too_close_to_tell": 1}}, "all methods": {"on_each_member's_sign": {"agree": 3, "disagree": 0}, "on_each_pair's_order": {"agree": 2, "disagree": 0, "too_close_to_tell": 1}}, "rev-vdW-DF2 against r²SCAN+rVV10": {"on_each_member's_sign": {"agree": 3, "disagree": 0}, "on_each_pair's_order": {"agree": 2, "disagree": 0, "too_close_to_tell": 1}, "mean_difference": 0.467, "mean_absolute_difference_as_percent_of_the_mean_size": 21.0, "mean_absolute_difference_in_changes_between_members_as_percent_of_their_mean_size": 18.4}, "RPBE against r²SCAN+rVV10": {"on_each_member's_sign": {"agree": 3, "disagree": 0}, "on_each_pair's_order": {"agree": 2, "disagree": 0, "too_close_to_tell": 1}, "mean_difference": 1.55, "mean_absolute_difference_as_percent_of_the_mean_size": 69.5, "mean_absolute_difference_in_changes_between_members_as_percent_of_their_mean_size": 40.8}}}, {"quantity": "the adsorption energy, in eV", "methods_and_checks": ["Plane-wave PAW DFT on slabs in the DFT code, with no zero-point terms. A learned potential proposed the structures, r²SCAN+rVV10 converged them, and any other method is a single point on those. This sort of step missed our check against measurements. Against 10 barriers from the gas to the dissociation of H₂, CH₄ and NH₃ on elemental metals, derived from experiments, r²SCAN+rVV10 was off by 0.34 eV on average (55% of their mean size), and too low in 9. Of 24 differences over 0.3 eV between those cases, r²SCAN+rVV10 had the right sign in 24, and was off by 0.26 eV (35%) on average. Most of the references are for a rigid face, where ours relaxes. That of H₂ on Ru is on the way in from the gas, where ours is a later saddle. No precursor was checked. RPBE has no dispersion term, so can put a state that dispersion binds, as it does a large adsorbed molecule, far too high. The methods' agreement is therefore also counted without it."], "members": [{"member": "Al (monomer)", "note": "Its own record lists a doubt.", "r²SCAN+rVV10": -2.15, "rev-vdW-DF2": -1.73, "RPBE": -0.78}, {"member": "Ga", "r²SCAN+rVV10": -2.16, "rev-vdW-DF2": -1.71, "RPBE": -0.63}, {"member": "In", "r²SCAN+rVV10": -2.56, "rev-vdW-DF2": -2.04, "RPBE": -0.92}], "agreement": {"margin": 0.03, "all methods but RPBE": {"on_each_member's_sign": {"agree": 3, "disagree": 0}, "on_each_pair's_order": {"agree": 2, "disagree": 0, "too_close_to_tell": 1}}, "all methods": {"on_each_member's_sign": {"agree": 3, "disagree": 0}, "on_each_pair's_order": {"agree": 2, "disagree": 0, "too_close_to_tell": 1}}, "rev-vdW-DF2 against r²SCAN+rVV10": {"on_each_member's_sign": {"agree": 3, "disagree": 0}, "on_each_pair's_order": {"agree": 2, "disagree": 0, "too_close_to_tell": 1}, "mean_difference": 0.463, "mean_absolute_difference_as_percent_of_the_mean_size": 20.2, "mean_absolute_difference_in_changes_between_members_as_percent_of_their_mean_size": 24.4}, "RPBE against r²SCAN+rVV10": {"on_each_member's_sign": {"agree": 3, "disagree": 0}, "on_each_pair's_order": {"agree": 2, "disagree": 0, "too_close_to_tell": 1}, "mean_difference": 1.51, "mean_absolute_difference_as_percent_of_the_mean_size": 66.1, "mean_absolute_difference_in_changes_between_members_as_percent_of_their_mean_size": 65.9}}}, {"quantity": "the reaction energy, in eV", "methods_and_checks": ["Plane-wave PAW DFT on slabs in the DFT code, with no zero-point terms. A learned potential proposed the structures, r²SCAN+rVV10 converged them, and any other method is a single point on those. This sort of step missed our check against measurements. Against 10 barriers from the gas to the dissociation of H₂, CH₄ and NH₃ on elemental metals, derived from experiments, r²SCAN+rVV10 was off by 0.34 eV on average (55% of their mean size), and too low in 9. Of 24 differences over 0.3 eV between those cases, r²SCAN+rVV10 had the right sign in 24, and was off by 0.26 eV (35%) on average. Most of the references are for a rigid face, where ours relaxes. That of H₂ on Ru is on the way in from the gas, where ours is a later saddle. No precursor was checked. RPBE has no dispersion term, so can put a state that dispersion binds, as it does a large adsorbed molecule, far too high. The methods' agreement is therefore also counted without it."], "members": [{"member": "Al (monomer)", "note": "Its own record lists a doubt.", "r²SCAN+rVV10": -2.94, "rev-vdW-DF2": -2.4, "RPBE": -1.38}, {"member": "Ga", "r²SCAN+rVV10": -3.23, "rev-vdW-DF2": -2.67, "RPBE": -1.52}, {"member": "In", "r²SCAN+rVV10": -3.75, "rev-vdW-DF2": -3.13, "RPBE": -1.97}], "agreement": {"margin": 0.03, "all methods but RPBE": {"on_each_member's_sign": {"agree": 3, "disagree": 0}, "on_each_pair's_order": {"agree": 3, "disagree": 0}}, "all methods": {"on_each_member's_sign": {"agree": 3, "disagree": 0}, "on_each_pair's_order": {"agree": 3, "disagree": 0}}, "rev-vdW-DF2 against r²SCAN+rVV10": {"on_each_member's_sign": {"agree": 3, "disagree": 0}, "on_each_pair's_order": {"agree": 3, "disagree": 0}, "mean_difference": 0.573, "mean_absolute_difference_as_percent_of_the_mean_size": 17.3, "mean_absolute_difference_in_changes_between_members_as_percent_of_their_mean_size": 9.9}, "RPBE against r²SCAN+rVV10": {"on_each_member's_sign": {"agree": 3, "disagree": 0}, "on_each_pair's_order": {"agree": 3, "disagree": 0}, "mean_difference": 1.68, "mean_absolute_difference_as_percent_of_the_mean_size": 50.9, "mean_absolute_difference_in_changes_between_members_as_percent_of_their_mean_size": 27.2}}}]}